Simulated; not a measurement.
{"formula": "Bi2Te3", "space_group": "R-3m", "property": "the gap, split-off energies, and Rashba and valley splittings of an insulator", "method": {"name": "a study of the band edges with spin–orbit coupling, starting from the crystal as relaxed in r²SCAN+rVV10", "program": "dft", "settings": {"functional": "r2SCAN"}, "run_in": "r²SCAN with spin–orbit coupling", "as_run": ["The DFT code calculated the crystal again in r²SCAN with spin–orbit coupling, self-consistently and with no atom moved."], "in_general": "The DFT code finds the band edges self-consistently with spin–orbit coupling, on the ground state's structure. A Rashba or other linear coefficient is half the slope at which the spins' branches part, from where time reversal joins them. In r²SCAN, split-off energies lie typically 5% under the measurements in Carrier and Wei (arXiv:cond-mat/0403409). One giant Rashba splitting matches Sakano's photoemission (arXiv:1205.3005). The gaps are too narrow. The DFT code gives the levels and spins. Our own scripts take their differences and slopes, and take the crystal field out of a split-off energy by Hopfield's model."}, "notes": ["The DFT code calculated the crystal again in r²SCAN with spin–orbit coupling, self-consistently and with no atom moved.", "The crystal has an inversion, which with time reversal keeps every level twofold, so no band's spins are split."], "structure": {"cell": {"a": 4.393, "c": 31.47}, "sites": [["Bi", "6c", 0, 0, 0.3982], ["Te", "3a", 0, 0, 0], ["Te", "6c", 0, 0, 0.2141]], "relaxed_in": "r²SCAN+rVV10", "starting_structure": "a measured one from the Crystallography Open Database"}, "values": {"band_gap_with_spin–orbit_coupling_in_r²SCAN_in_eV": 0.07, "split-off_energy_of_the_valence_edge_in_r²SCAN_in_eV": null, "spin_splitting_at_the_valence_edge_in_r²SCAN_in_meV": 0, "linear_coefficient_of_the_valence_edge's_spin_splitting_in_r²SCAN_in_eV_Å": 0, "share_of_Rashba's_pattern_in_the_valence_edge's_spins_in_r²SCAN_in_%": 0, "share_of_the_valence_edge's_spins_on_one_axis_in_r²SCAN_in_%": null, "overall_share_of_the_valence_edge's_spins_on_one_axis_in_r²SCAN_in_%": null, "split-off_energy_of_the_conduction_edge_in_r²SCAN_in_eV": null, "spin_splitting_at_the_conduction_edge_in_r²SCAN_in_meV": 0, "linear_coefficient_of_the_conduction_edge's_spin_splitting_in_r²SCAN_in_eV_Å": 0, "share_of_Rashba's_pattern_in_the_conduction_edge's_spins_in_r²SCAN_in_%": 0, "share_of_the_conduction_edge's_spins_on_one_axis_in_r²SCAN_in_%": null, "overall_share_of_the_conduction_edge's_spins_on_one_axis_in_r²SCAN_in_%": null, "valley_splitting_of_the_valence_edge_in_r²SCAN_in_meV": 0}, "notes_on_the_results": {"notes": ["Band gap with the coupling: 0.07 eV, indirect, from a point near k = (0, 0.07, 1.15) to a point near k = (0, 0, 0.74), against 0.72 eV without it. Here k is in the reciprocal axes of the conventional cell.", "Without the coupling, the conduction edge at Γ has three levels within 322 meV. With it, the second pair of levels there lies 932 meV higher than the first, and the third 1.24 eV higher. The closest fit to one threefold level has a split-off energy of 1.05 eV. That doesn't count as a value, since levels so far apart may be unrelated, and fit by chance.", "Without the coupling, the valence edge isn't a threefold level that lies clear of the other bands, so it gets no split-off energy."]}, "run_times": {"this_calculation": ["r²SCAN single point, 2 runs (5 atoms): 3 s (64 k-points) and 7 s (338 k-points) on 4 vCPUs (Intel Xeon).", "r²SCAN single point with band energies, 2 runs (5 atoms, 144 k-points): 5 s (bands at 23 k-points) and 9 s (bands at 94 k-points) on 4 vCPUs (Intel Xeon).", "r²SCAN+SOC single point with band energies (5 atoms, 100 k-points, with a search for the band edges over many further k-points): 63 s on 16 vCPUs (Intel Xeon).", "Together these used 18 vCPU-minutes."]}}